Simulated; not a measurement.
{"formula": "CsLiSO4", "space_group": "Pnma", "property": "the elastic constants, and the bulk, shear and Young's moduli", "method": {"name": "small strains, starting from the crystal as relaxed in vdW-DF3-opt2", "program": "VASP 6.6.1", "run_in": "vdW-DF3-opt2", "as_run": ["VASP strained the relaxed crystal, in vdW-DF3-opt2."], "in_general": "The cell is strained slightly along each independent direction, its atoms are relaxed, and the elastic constants are read from the stresses, in the ground state's own method and magnetic order. The moduli are Hill's means for a dense polycrystal at 0 K. They say how a perfect crystal gives at first, and nothing of when it yields or breaks. Our DFT code, VASP or ABINIT gives the forces and stresses, and our own scripts fit the constants to them. Outside our DFT code they also relax the atoms, and they correct VASP's stress for its cutoff."}, "notes": ["VASP strained the relaxed crystal, in vdW-DF3-opt2."], "caution": "Some of these results are doubtful; see the notes after them.", "values": {"bulk_modulus_in_GPa": null, "shear_modulus_in_GPa": null, "Young's_modulus_in_GPa": null}, "structure": {"cell": {"a": 8.54, "b": 5.447, "c": 9.576}, "sites": [["Cs", "4c", 0.0023, 0.25, 0.22], ["Li", "4c", 0.3177, 0.25, 0.9188], ["S", "4c", 0.2125, 0.25, 0.5792], ["O", "4c", 0.0391, 0.25, 0.5728], ["O", "4c", 0.2648, 0.25, 0.7275], ["O", "8d", 0.224, 0.5271, 0.0079]], "relaxed_in": "vdW-DF3-opt2", "starting_structure": "a measured one from the Crystallography Open Database"}, "notes_on_the_results": {"notes": ["Stiffness: a strain of about 1% moves atoms by up to 0.34 Å, too far for the stresses to be taken as linear in it, so there are no reliable elastic constants. The crystal is very soft along that motion, or unstable. Atoms of the site O2 move furthest, one of them roughly along b, under the strain ε₁ = +1%, ε₄ = +1.5% (x along a and y in the plane of a and b).", "A linear fit to the stresses all the same gives, in GPa, C₁₁ = 28.2, C₁₂ = 17.6, C₁₃ = 23.7, C₂₂ = 69.2, C₂₃ = 31.3, C₃₃ = 75.6, C₄₄ = 7.5, C₅₅ = 13.3, C₆₆ = 11.1 (atoms relaxed under strains of about 1%, x along a and y in the plane of a and b). Hill's mean of those gives a bulk modulus of 30.9 GPa and a shear modulus of 12.1 GPa. These numbers may be far off, and don't count as results."]}, "run_times": {"this_calculation": ["The learned potential PET-OMat, finite-difference Hessian to precondition DFT's relaxation, 6 runs (28 atoms): 16 to 17 s each on 4 vCPUs (AMD EPYC), summing to 98 s.", "VASP, vdW-DF3-opt2 relaxation in a fixed cell for the elastic constants, 6 runs (28 atoms, 54 k-points): from 5.6 min (3 steps) to 46 min (19 steps) on 32 vCPUs, summing to 2.2 h.", "Together these used 71 vCPU-hours."]}}